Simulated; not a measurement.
{"formula": "Ag5Au", "space_group": "P-62m", "property": "Mössbauer parameters", "of": {"nucleus": "197Au"}, "method": {"name": "r²SCAN", "program": "dft", "known_error": "Those of linear gold(I) were 11 to 38% too small, and those of square-planar gold(III) up to 1.9 mm/s off, most of all where the measured one is near zero."}, "notes": ["Spin–orbit coupling is left out, which can move the gradients at and beside Au. In our tests it moved some heavy elements' by next to nothing, and Bi's in Bi₂Se₃ by over half."], "values": {"sites": {"Au": {"isomer_shift_mm_per_s": null, "quadrupole_splitting_mm_per_s": 0.09, "Vzz_1e21_V_per_m2": 0.87, "asymmetry": 0, "Vzz_axis": "along c"}}}, "structure": {"cell": {"a": 5.016, "c": 4.779}, "sites": [["Ag", "2c", "1/3", "2/3", 0], ["Ag", "3g", 0.3322, 0, 0.5], ["Au", "1a", 0, 0, 0]], "relaxed_in": "r²SCAN", "starting_structure": "a calculated one from the Alexandria database"}, "ground_state": {"method": "r²SCAN", "program": "dft", "energy_above_hull_meV_per_atom": 7, "magnetic_order": "none"}, "notes_on_the_results": {"notes": ["The parameters are for atoms at rest. Velocities are for the γ ray of 77.3 keV. The splitting has the sign of eQVzz, for the ground level's tabulated quadrupole moment Q of +547 mb (Stone, IAEA, INDC(NDS)-0833, 2021).", "At Au the isomer shift comes out as +1.45 mm/s.", "At Au, a coarser mesh of k-points changes the quadrupole splitting by 0.01 mm/s.", "By Löwdin's projections in the DFT code, Au's d orbitals hold 9.81 electrons, and dxy + dx²−y² − (dxz + dyz)/2 − dz² is 0.00, with z along the axis of Vzz. These counts move charge from anions to cations, so they compare only between sites with like neighbours, and to about 0.03 electron. A positive imbalance makes Vzz more positive, but uneven p orbitals, which aren't counted, often outweigh it.", "The isomer shift is against a source in Pt, from the density at the nucleus by a straight line that is fitted to the measured shifts of 12 sites. It misses those by nearly a fifth of their range, so the shift isn't given as a value."]}, "run_times": {"this_property": ["r²SCAN single point with electric field gradients (6 atoms, 4,352 k-points): 46 s on 4 vCPUs (Intel Xeon).", "r²SCAN single point with electric field gradients on a coarser k-mesh as a check (6 atoms, 13×13×13 k-mesh): 32 s on 4 vCPUs (Intel Xeon).", "r²SCAN single point (6 atoms, 1,100 k-points): 20 s on 4 vCPUs (AMD EPYC).", "Together these used 6.5 vCPU-minutes."]}}